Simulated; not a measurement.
{"formula": "Zr4AgAuC2", "space_group": "Amm2", "property": "Bader charges", "method": {"name": "r²SCAN, with Bader's analysis of the density", "program": "our DFT code", "known_error": "In our tests on over 100 crystals, our DFT code's and VASP's mean charges of an element differed by 0.01 e in the median, and by about 0.3 e at most, in perchlorates, where our DFT code's match a calculation with all the electrons."}, "notes": ["Sites are numbered by element in the order of the structure's list, and are given only where an element's atoms differ by 0.05 e or more.", "A Bader charge is not an oxidation state: in a salt it's usually smaller, and in an alloy it also counts how the atoms share the space.", "Our own script averages the atoms' charges, and gives any maximum of the density on a bond between two like atoms of a non-metal or metalloid to those atoms.", "Electrons between the atoms, as in an electride, count as an atom's unless the density has a maximum there.", "The values leave out spin–orbit coupling."], "structure": {"cell": {"a": 4.699, "b": 3.279, "c": 17.376}, "sites": [["Zr", "2a", 0, 0, 0], ["Zr", "2a", 0, 0, 0.1835], ["Zr", "2b", 0.5, 0, 0.3929], ["Zr", "2b", 0.5, 0, 0.5779], ["Ag", "2a", 0, 0, 0.8326], ["Au", "2b", 0.5, 0, 0.7457], ["C", "2a", 0, 0, 0.5922], ["C", "2b", 0.5, 0, 0.9843]], "relaxed_in": "r²SCAN", "starting_structure": "a calculated one from the Open Quantum Materials Database"}, "values": {"mean_charges_e": {"Zr": 1.66, "Ag": -0.89, "Au": -1.38, "C": -2.19}, "charges_of_unlike_sites_e": {"Zr1": 1.62, "Zr2": 1.72, "Zr3": 1.66, "Zr4": 1.65}, "mean_basin_volumes_Å3": {"Zr": 14.2, "Ag": 22.4, "Au": 25.6, "C": 14.6}}, "ground_state": {"method": "r²SCAN", "program": "our DFT code", "energy_above_hull_meV_per_atom": 17, "magnetic_order": "none"}, "run_times": {"this_property": ["Our DFT code, r²SCAN single point with Bader charges (8 atoms, 630 k-points): 43 s on 4 vCPUs (AMD EPYC)."]}}